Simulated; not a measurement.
{"formula": "CaIrGe", "space_group": "P4/nmm", "property": "Mössbauer parameters", "of": {"nucleus": "193Ir"}, "method": {"name": "r²SCAN", "program": "dft", "known_error": "These runs use's own PAW data, which differ from the ground state's."}, "notes": ["Spin–orbit coupling is left out, which can move the gradients at and beside Ir. In our tests it moved some heavy elements' by next to nothing, and Bi's in Bi₂Se₃ by over half."], "structure": {"origin_choice": 2, "cell": {"a": 4.188, "c": 6.926}, "sites": [["Ca", "2c", 0.25, 0.25, 0.3227], ["Ir", "2a", 0.75, 0.25, 0], ["Ge", "2c", 0.25, 0.25, 0.7991]], "relaxed_in": "r²SCAN", "starting_structure": "a calculated one from the Alexandria database"}, "values": {"sites": {"Ir": {"isomer_shift_mm_per_s": -0.43, "quadrupole_splitting_mm_per_s": 1.06, "Vzz_1e21_V_per_m2": 6.87, "asymmetry": 0, "Vzz_axis": "along c"}}}, "ground_state": {"method": "r²SCAN", "program": "dft", "energy_above_hull_meV_per_atom": 24, "magnetic_order": "none"}, "notes_on_the_results": {"notes": ["The parameters are for atoms at rest. Velocities are for the γ ray of 73 keV. The splitting has the sign of eQVzz, for the ground level's tabulated quadrupole moment Q of +751 mb (Stone, IAEA, INDC(NDS)-0833, 2021).", "By Löwdin's projections in the DFT code, Ir's d orbitals hold 8.10 electrons, and dxy + dx²−y² − (dxz + dyz)/2 − dz² is −0.18, with z along the axis of Vzz. These counts move charge from anions to cations, so they compare only between sites with like neighbours, and to about 0.03 electron. A positive imbalance makes Vzz more positive, but uneven p orbitals, which aren't counted, often outweigh it.", "The isomer shift is against Ir metal, from the density at the nucleus by a straight line that is fitted to the measured shifts of 7 sites. So few sites make the known error itself unsure, and five of them are complex ions, which we calculated in salts of our own choice."]}, "run_times": {"this_property": ["r²SCAN single point with electric field gradients (6 atoms, 3,136 k-points): 77 s on 4 vCPUs (Intel Xeon).", "r²SCAN single point with electric field gradients on a coarser k-mesh as a check (6 atoms, 1,452 k-points): 31 s on 4 vCPUs (Intel Xeon).", "r²SCAN single point (6 atoms, 720 k-points): 15 s on 4 vCPUs (AMD EPYC).", "Together these used 8.2 vCPU-minutes."]}}